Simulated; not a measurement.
{"material": "amorphous Ca₃₆Al₃₃Si₃₁ oxide", "family": "silicate glasses and oxynitrides", "design": {"base": "Al", "second": "Si", "second_percent": 31, "third": "Ca", "third_percent": 36, "fourth": null, "fourth_percent": 0, "nitrogen": 0}, "nominal_atomic_percent": {"Al": 13.33, "Ca": 14.55, "O": 59.6, "Si": 12.53}, "method": "One cell of this glass, which learned potentials quenched from the melt and DFT then relaxed. One cell's values scatter about the glass's. Springs kept the hot anions from pairing. So fast a quench leaves more disorder than a real glass has, and the composition may really crystallise or unmix. VASP then calculated the cells in r²SCAN+rVV10 at one k-point, without spin. A learned potential proposes how the ions follow a strain or a field, and directions in which it slides are pinned. That can leave one cell's modulus a fifth too high. The moduli are Voigt's averages, an upper bound. Neighbours are counted within 1.32 times the cation's usual distance to its three nearest anions, and their means are over the cations. The mean bond length averages each kind of bond's median. The formation energy is from the elements' crystals and molecules, with no correction. The electrons' responses are plain r²SCAN's. The spectrum is of independent electrons on a finer mesh, with the empty bands raised by HSE06's shift. Tauc's line is fitted where α is 30,000 to 200,000 per cm, and no gap is given where it ends well below the cells' lowest transitions. The index is at 633 nm, from ε∞ in a finite field, with that spectrum's dispersion.", "check_against_measurements": {"summary": "Against measurements on dense films and bulk glasses of oxides and oxynitrides, this method's mean error, and its root-mean-square error in a change, were: density 1% low and 5% (45 cases); Young's modulus 18% low and 21% (29 cases); index 1% high and 3% (34 cases); dielectric constant κ 3% low and 37% (76 cases); Tauc gap 13% low and 23% (31 cases, and 1 with no value). Over amorphous materials of all sorts, they were 1% high and 2% for 50 bond lengths, and 1% high and 13% for 53 coordination numbers. No formation energy or thermal conductivity was compared.", "properties": {"density": {"bar": "met", "least_change_taken_as_resolved": "12%"}, "Young's modulus": {"bar": "missed, with an error in a change of 21% (23% among films), against a bar of 11% and 64% for predicting no change", "least_change_taken_as_resolved": "26%"}, "refractive index": {"bar": "missed, with an error in a change of 4.1% among films, against a bar of 3.5% and 19% for predicting no change", "least_change_taken_as_resolved": "7%"}, "dielectric constant κ": {"bar": "missed, with an error in a change of 37% (45% among films), against a bar of 15% and 90% for predicting no change", "least_change_taken_as_resolved": "45%"}, "Tauc gap": {"bar": "missed, with an error in a change of 23%, against a bar of 9% and 39% for predicting no change", "least_change_taken_as_resolved": "26%"}, "mean bond length": {"bar": "missed, with an error in a change of 2.7% among films, against a bar of 2% and 22% for predicting no change", "least_change_taken_as_resolved": "4%"}, "mean coordination number": {"bar": "missed, with an error in a change of 13% (15% among films), against a bar of 10% and 69% for predicting no change", "least_change_taken_as_resolved": "17%"}}}, "atoms_in_the_cell": {"Al": 14, "Ca": 15, "O": 62, "Si": 13}, "density_g_per_cm3": 2.723, "youngs_modulus_gpa": 73.861, "mean_coordination": 4.714, "mean_bond_length_angstrom": 2.02, "formation_energy_ev_per_atom": -3.23, "bulk_modulus_gpa": 57.939, "shear_modulus_gpa": 28.683, "failures": [], "structure_from_the_learned_potential": {"cubic_cell_side_angstrom": 11.324, "positions_angstrom": {"Al": [[2.589, 5.881, 10.441], [8.485, 0.446, 2.045], [6.64, 10.194, 6.711], [11.227, 4.276, 5.973], [8.172, 4.428, 3.355], [6.604, 9.466, 3.544], [1.65, 3.49, 8.639], [6.649, 6.952, 6.881], [9.06, 6.684, 10.918], [10.729, 7.393, 6.219], [8.123, 0.386, 8.682], [2.058, 4.868, 4.304], [11.179, 10.879, 0.24], [4.614, 2.702, 9.222]], "Ca": [[1.246, 9.886, 7.709], [7.351, 3.867, 0.317], [11.033, 5.469, 2.382], [10.581, 5.11, 9.118], [4.369, 8.707, 9.263], [5.567, 5.232, 4.126], [6.406, 6.971, 1.374], [3.614, 5.76, 7.335], [8.009, 9.562, 11.045], [2.744, 8.071, 2.304], [1.383, 1.538, 5.89], [3.876, 10.717, 4.593], [6.958, 1.579, 5.036], [2.696, 0.591, 11.037], [9.674, 8.829, 2.54]], "O": [[1.787, 0.146, 4.076], [2.854, 3.287, 4.489], [9.752, 8.033, 4.829], [1.35, 3.643, 6.872], [0.358, 4.911, 4.426], [2.752, 1.756, 2.235], [10.855, 6.645, 10.945], [6.231, 10.297, 5.019], [7.426, 1.484, 1.06], [7.02, 4.988, 2.209], [6.131, 5.584, 10.951], [9.094, 5.933, 3.602], [0.319, 7.777, 1.887], [4.811, 1.525, 3.986], [2.117, 5.266, 2.578], [10.448, 2.76, 5.293], [8.023, 6.409, 5.974], [3.191, 4.731, 0.263], [6.216, 6.731, 8.537], [0.228, 1.945, 3.036], [8.855, 10.133, 8.959], [0.251, 0.65, 7.682], [5.618, 2.395, 10.674], [10.254, 8.417, 7.568], [9.598, 3.566, 2.75], [0.302, 0.624, 10.282], [7.494, 0.346, 7.057], [7.022, 0.221, 10.081], [3.036, 8.029, 7.225], [1.997, 7.309, 11.257], [0.112, 9.251, 10.981], [7.289, 7.841, 3.767], [9.345, 1.51, 9.061], [5.163, 10.152, 7.632], [5.065, 4.333, 8.733], [3.123, 8.612, 4.476], [5.151, 0.154, 0.639], [10.669, 5.708, 6.827], [1.06, 11.317, 1.436], [4.365, 3.794, 2.496], [2.642, 6.156, 5.33], [0.063, 2.965, 9.127], [7.497, 8.673, 7.229], [8.564, 7.702, 0.92], [9.022, 1.198, 3.563], [2.996, 0.039, 6.619], [2.882, 2.556, 9.442], [4.368, 6.377, 2.182], [5.299, 6.416, 5.984], [9.626, 10.923, 0.999], [8.921, 4.997, 10.627], [7.767, 10.276, 2.564], [5.154, 9.446, 2.526], [3.17, 10.72, 9.135], [1.675, 5.175, 9.145], [4.007, 6.502, 9.616], [4.845, 1.394, 8.086], [8.613, 7.671, 9.514], [3.296, 9.725, 0.721], [7.232, 3.688, 4.597], [0.92, 8.169, 5.861], [5.781, 8.958, 11.305]], "Si": [[4.027, 0.013, 7.874], [2.498, 7.787, 5.695], [6.312, 1.059, 11.258], [8.846, 8.677, 8.282], [10.952, 1.392, 8.986], [8.483, 7.048, 4.589], [5.468, 5.717, 9.537], [3.747, 2.515, 3.334], [3.542, 5.047, 1.779], [10.15, 2.383, 3.729], [4.86, 9.87, 0.957], [0.482, 7.799, 0.253], [1.422, 0.886, 2.722]]}}, "structure_relaxed_by_dft": {"cubic_cell_side_angstrom": 11.252, "positions_angstrom": {"Al": [[2.774, 5.901, 10.246], [8.445, 0.368, 2.068], [6.518, 10.041, 6.797], [11.126, 4.211, 5.889], [8.064, 4.401, 3.411], [6.501, 9.395, 3.581], [1.656, 3.503, 8.575], [6.658, 6.875, 6.935], [9.2, 6.705, 10.922], [10.515, 7.303, 5.998], [8.097, 0.377, 8.657], [2.021, 4.759, 4.175], [11.147, 10.828, 0.226], [4.576, 2.644, 9.148]], "Ca": [[1.098, 9.841, 8.006], [7.432, 3.823, 0.381], [10.915, 5.374, 2.272], [10.515, 5.195, 8.989], [4.091, 8.776, 9.784], [5.482, 5.469, 4.27], [6.445, 6.856, 1.335], [3.405, 5.852, 7.271], [8.021, 9.479, 11.021], [2.762, 8.075, 2.282], [1.368, 1.482, 5.932], [3.812, 10.618, 4.626], [6.861, 1.576, 5.097], [2.666, 0.746, 11.039], [9.84, 8.822, 2.604]], "O": [[1.725, 0.16, 4.092], [2.782, 3.179, 4.424], [9.351, 8.135, 4.824], [1.323, 3.634, 6.815], [0.324, 4.763, 4.309], [2.749, 1.7, 2.189], [10.979, 6.726, 10.7], [6.144, 10.142, 5.101], [7.45, 1.436, 1.053], [6.941, 4.931, 2.236], [6.09, 5.412, 10.887], [9.029, 5.948, 3.531], [0.494, 7.891, 1.658], [4.796, 1.47, 3.961], [2.087, 5.19, 2.453], [10.384, 2.663, 5.271], [7.762, 6.267, 5.757], [3.272, 4.771, 0.187], [6.735, 6.18, 8.486], [0.184, 1.923, 2.905], [8.954, 10.1, 8.902], [0.216, 0.709, 7.752], [5.661, 2.389, 10.555], [10.266, 8.341, 7.424], [9.464, 3.524, 2.773], [0.244, 0.829, 10.354], [7.389, 0.274, 7.081], [7.0, 0.136, 10.045], [2.305, 7.927, 7.03], [2.207, 7.436, 10.89], [0.324, 9.337, 10.621], [6.956, 7.678, 3.652], [9.22, 1.603, 9.054], [5.053, 9.937, 7.769], [4.938, 4.254, 8.607], [3.018, 8.574, 4.413], [5.119, 0.241, 0.673], [10.477, 5.645, 6.682], [1.093, 11.147, 1.457], [4.345, 3.773, 2.479], [2.713, 6.05, 5.123], [0.042, 3.082, 9.091], [7.485, 8.561, 7.296], [8.68, 7.68, 0.999], [8.964, 1.123, 3.573], [2.931, 11.209, 6.645], [2.838, 2.522, 9.408], [4.352, 6.382, 2.159], [5.147, 6.651, 6.189], [9.617, 10.757, 1.037], [9.091, 5.002, 10.811], [7.707, 10.134, 2.586], [5.002, 9.58, 2.657], [3.036, 10.694, 9.186], [1.789, 5.204, 9.006], [4.224, 6.544, 9.397], [4.792, 1.297, 8.064], [8.72, 7.658, 9.512], [3.347, 9.672, 0.641], [7.11, 3.683, 4.65], [0.63, 7.688, 5.012], [5.83, 8.942, 0.181]], "Si": [[3.948, 11.174, 7.903], [2.2, 7.647, 5.426], [6.321, 1.057, 11.18], [8.9, 8.632, 8.242], [10.834, 1.514, 9.012], [8.244, 7.025, 4.446], [5.588, 5.552, 9.393], [3.747, 2.471, 3.298], [3.564, 5.03, 1.732], [10.072, 2.329, 3.701], [4.866, 9.911, 1.071], [0.681, 7.888, 0.035], [1.403, 0.863, 2.709]]}}, "run_times": ["melt and quench on the learned potential PET-MAD-S 1.6 (with VASP's single points, to correct its pressure), 6 runs (99 to 104 atoms): 4,645 to 6,736 s each on 4 vCPUs (AMD EPYC).", "r²SCAN+rVV10 relaxation in VASP, 6 runs (99 to 104 atoms): 375 to 4,905 s each on 16 vCPUs (AMD EPYC, Intel Xeon).", "r²SCAN response to a field in VASP, 4 runs (104 atoms): 718 to 2,121 s each on 16 vCPUs (AMD EPYC, Intel Xeon).", "r²SCAN+rVV10 force constants in VASP, 4 runs (104 atoms): 505 to 817 s each on 16 vCPUs (AMD EPYC, Intel Xeon).", "r²SCAN+rVV10 elastic constants in VASP, 6 runs (99 to 104 atoms): 692 to 1,188 s each on 16 vCPUs (AMD EPYC, Intel Xeon).", "HSE06 levels in VASP, 4 runs (104 atoms): 125 to 239 s each on 16 vCPUs (AMD EPYC, Intel Xeon).", "r²SCAN optical spectrum in VASP, 4 runs (104 atoms): 528 to 834 s each on 16 vCPUs (AMD EPYC)."]}